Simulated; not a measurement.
{"material": "amorphous Fe₆₀Co₂₉Nb₁₁", "nominal_atomic_percent": {"Co": 29.0, "Fe": 60.0, "Nb": 11.0}, "how_its_cells_were_made": "The learned potential PET-OMat-S 1.0 cooled 4 melts of about 100 atoms (starting temperature 1800 K) at 14 to 130 K/ps, with its pressure corrected to DFT's, to 45% of their starting temperature, and then to 300 K in a few ps. VASP, in r²SCAN at one k-point, with collinear spin from a ferromagnetic start, then relaxed each glass's atoms and volume at 0 K. So fast a quench leaves more disorder than a real glass has, and the composition may really crystallise or unmix.", "cell": "Number 4 of 4. One cell's values scatter about the glass's.", "atoms_in_the_cell": {"Co": 29, "Fe": 60, "Nb": 11}, "structure": {"method": "A learned potential's quench, relaxed in r²SCAN by VASP.", "cubic_cell_side_angstrom": 10.74, "positions_angstrom": {"Co": [[9.39, 9.22, 5.28], [7.52, 5.97, 3.51], [7.24, 8.39, 4.41], [1.95, 3.01, 9.14], [7.95, 0.42, 5.55], [4.67, 7.59, 0.82], [5.56, 8.95, 7.98], [5.51, 6.47, 7.06], [0.18, 0.06, 10.21], [9.08, 1.6, 9.09], [3.92, 4.13, 2.23], [2.4, 7.14, 9.7], [3.17, 2.62, 0.7], [4.25, 9.97, 4.38], [6.0, 2.86, 1.2], [6.09, 9.57, 10.33], [10.07, 4.23, 0.72], [1.43, 5.51, 4.91], [3.45, 5.85, 5.96], [2.83, 6.39, 1.3], [2.88, 8.58, 2.7], [3.48, 7.89, 7.55], [1.8, 2.08, 3.07], [9.78, 7.62, 7.4], [8.38, 3.97, 7.94], [3.76, 9.31, 9.72], [4.06, 1.5, 5.31], [1.71, 1.6, 5.8], [3.2, 10.3, 6.9]], "Fe": [[0.41, 3.34, 4.82], [10.1, 2.71, 2.7], [8.55, 3.31, 4.79], [6.4, 10.42, 3.78], [5.53, 6.01, 4.75], [8.01, 3.98, 2.22], [9.26, 7.7, 3.29], [7.32, 10.58, 8.36], [2.58, 0.69, 9.67], [5.7, 10.72, 6.29], [8.63, 10.3, 10.68], [2.42, 0.35, 1.45], [4.62, 5.05, 0.02], [3.42, 6.1, 3.48], [4.91, 0.44, 8.62], [8.83, 1.88, 0.81], [5.14, 8.33, 5.7], [5.95, 5.67, 1.85], [0.77, 2.22, 0.41], [0.96, 7.02, 2.86], [3.39, 2.14, 7.48], [7.68, 6.4, 7.94], [6.86, 6.56, 10.46], [0.89, 9.79, 6.09], [0.38, 6.41, 0.59], [8.66, 6.18, 1.3], [5.93, 3.89, 3.6], [3.12, 3.62, 4.54], [4.65, 2.81, 9.54], [8.69, 10.18, 2.89], [4.96, 7.15, 9.3], [6.76, 0.36, 1.43], [6.81, 1.43, 10.05], [7.55, 8.76, 6.75], [4.76, 3.89, 6.36], [9.9, 8.53, 1.11], [4.63, 0.79, 0.26], [10.38, 3.49, 9.15], [2.16, 10.74, 4.01], [2.1, 4.62, 0.02], [5.18, 7.89, 3.25], [9.77, 2.26, 6.82], [9.32, 6.02, 9.61], [1.64, 3.89, 6.89], [9.88, 5.26, 3.62], [1.65, 9.32, 8.46], [1.41, 6.91, 7.18], [0.79, 5.54, 8.95], [10.74, 0.34, 1.86], [6.29, 2.18, 5.12], [7.07, 4.69, 6.1], [0.02, 7.35, 5.16], [10.58, 8.18, 9.52], [8.41, 6.71, 5.53], [7.64, 1.78, 3.12], [4.69, 9.77, 1.84], [8.06, 8.35, 9.39], [0.89, 1.22, 7.99], [0.4, 9.25, 3.43], [5.9, 4.74, 8.53]], "Nb": [[9.67, 10.15, 7.79], [10.28, 0.86, 4.54], [3.36, 5.16, 8.38], [6.68, 2.24, 7.57], [4.6, 1.53, 2.87], [2.51, 8.1, 5.05], [7.2, 8.4, 1.61], [1.72, 8.87, 0.65], [10.08, 5.09, 6.6], [1.38, 4.45, 2.47], [7.56, 4.04, 10.29]]}}, "density": {"method": "The volume that VASP's r²SCAN gave after the learned potential's quench.", "known_error": "Against 31 measured amorphous metals it was 3% high on average, and its root-mean-square error in a change was 9%.", "g_per_cm3": 8.15}}